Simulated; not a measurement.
{"formula": "Ti4PdZn5", "space_group": "P4/mmm", "property": "electric field gradients and quadrupole couplings", "method": {"name": "r²SCAN", "program": "our DFT code", "known_error": "In our tests on 74 crystals, none a known magnet or with a U, 83 quadrupole couplings lay typically 10% from the measured ones, but small ones can be far off, and in four salts with nearly degenerate d orbitals Fe's Mössbauer splittings were mostly 1.6 to 3 times too large."}, "notes": ["The gradients are for atoms at rest. Vzz is the tensor's principal value of largest size. A coupling is the size of eQVzz/h, for the isotope's tabulated quadrupole moment Q (Stone, IAEA, INDC(NDS)-0833, 2021). A site's number counts its element's sites in the structure's order.", "The gradient at Pd is what is left of large parts that cancel. In our repeats of gradients over 0.3 × 10²¹ V/m² that passed our other checks, our DFT code's and VASP's sizes differed by over a quarter at 3 of 36 sites of Pd and 12 of 55 of Pt.", "The gradients are those of the magnetic state, whose order, uneven filling of the orbitals or slight distortion can give a site a gradient or an asymmetry that the structure's symmetry forbids. Where it makes a site's atoms differ, the largest is given. An NQR line leaves out the hyperfine field of that order, which would split it.", "The remaining notes are on the crystal's structure and ground state.", "r²SCAN can give a metal moments that are too large, or that the real one lacks, and can choose the wrong order."], "caution": "Some of these results are doubtful; see the notes after them.", "structure": {"cell": {"a": 3.099, "c": 15.695}, "sites": [["Ti", "2g", 0, 0, 0.1961], ["Ti", "2g", 0, 0, 0.3998], ["Pd", "1a", 0, 0, 0], ["Zn", "1d", 0.5, 0.5, 0.5], ["Zn", "2h", 0.5, 0.5, 0.0906], ["Zn", "2h", 0.5, 0.5, 0.3]], "relaxed_in": "r²SCAN", "starting_structure": "a calculated one from the Alexandria database"}, "values": {"sites": {"Ti1": {"Vzz_1e21_V_per_m2": -0.43, "asymmetry": 0.0, "isotope": "49Ti", "quadrupole_coupling_size_MHz": 2.58, "highest_NQR_line_MHz": 0.553}, "Ti2": {"Vzz_1e21_V_per_m2": 0.44, "asymmetry": 0.0, "isotope": "49Ti", "quadrupole_coupling_size_MHz": 2.63, "highest_NQR_line_MHz": 0.564}, "Pd": {"Vzz_1e21_V_per_m2": -1.28, "asymmetry": 0.0, "isotope": "105Pd", "quadrupole_coupling_size_MHz": 20.5, "highest_NQR_line_MHz": 6.14}, "Zn1": {"Vzz_1e21_V_per_m2": 0.61, "asymmetry": 0.0, "Vzz_axis": "along c", "isotope": "67Zn", "quadrupole_coupling_size_MHz": 1.81, "highest_NQR_line_MHz": 0.543}, "Zn2": {"Vzz_1e21_V_per_m2": -0.31, "asymmetry": 0.0, "Vzz_axis": "along c (towards a neighbouring Zn)", "isotope": "67Zn", "quadrupole_coupling_size_MHz": 0.926, "highest_NQR_line_MHz": 0.278}, "Zn3": {"Vzz_1e21_V_per_m2": -0.19, "asymmetry": 0.0, "Vzz_axis": "along c", "isotope": "67Zn", "quadrupole_coupling_size_MHz": 0.547, "highest_NQR_line_MHz": 0.164}}}, "ground_state": {"method": "r²SCAN", "program": "our DFT code", "energy_above_hull_meV_per_atom": 63, "magnetic_order": "antiferromagnetic"}, "notes_on_the_results": {"notes": ["At Ti1, Ti2 and Pd, a coarser mesh of k-points may change the gradient by up to a quarter, or by 0.04 × 10²¹ V/m² where it is small.", "The remaining notes are on the crystal's structure and ground state.", "Started from a learned potential's guess instead, DFT relaxes the crystal into another form, with space group P4/mmm and 15.14 Å³ per atom, which is 19 meV per atom lower, and which the energy above the hull doesn't count."]}, "run_times": {"this_property": ["Our DFT code, r²SCAN single point with electric field gradients, 6 runs (10 atoms, spin-polarised): from 1.7 min (1,350 k-points) to 7.7 min (2,646 k-points) on 16 vCPUs (AMD EPYC), summing to 25 min."]}}